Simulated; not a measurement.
{"subject": "a clean grain boundary", "material": "Au (fcc)", "boundary": "Σ11 (113)[1-10] symmetric tilt boundary", "method": "Plane-wave PAW DFT in our DFT code, at 0 K, without vibrations or spin–orbit coupling. The cell is a periodic bicrystal of 22 atoms, with two equivalent boundaries about 14 Å apart. r²SCAN relaxed its atoms (to 0.01 eV/Å, from a shaken start in place of the program's test for saddles) and its third vector, with the other two held at r²SCAN's bulk lattice. The boundary's energy is the bicrystal's excess over the perfect crystal, on the same k-points in the plane. The work of separation is the energy to part one boundary into two faces in the same repeat, so it has no plastic work and no larger reconstruction. The faces are as the cut leaves them, and may keep part of the boundary. r²SCAN relaxed the faces on a coarser mesh, and their energy is on the bicrystal's. The values in PBEsol and RPBE are single points on r²SCAN's structures, scaled evenly to each method's own bulk volume. The bicrystal's mesh has 400 k-points, a Gaussian smearing of 0.15 eV is extrapolated to none, and the smooth cutoff's middle is 450 eV in r²SCAN, 450 eV in PBEsol and 450 eV in RPBE. The search for lower electronic states was on for these energies.", "search": "Potentials only proposed the structures. 3,383 trials, many with annealing, varied the grains' slide and the boundary's number of atoms, in repeats of up to 7 coincidence cells. Most ran on the learned potential NEP89, and the learned potential PET-MAD ranked the best. The first two searches, which were independent, ended on the same energy. r²SCAN relaxed 4 candidates, and this is the lowest that ended soundly, or the simplest within 0.003 J/m² plus 0.7% of it. The cut is the weakest that the potential found among 9 flat and wavy ones, with the two weakest compared in r²SCAN.", "lab_check": "This sort missed its lab check, of clean boundaries in metals. The median of three of our higher-energy boundaries stood for a polycrystal. The energies were measured hot, and ours are at 0 K. Works of separation are unchecked.", "our_tests": "These are of samples from all our crystals. Of 62 boundaries searched again, about three times as long and from other seeds, 4 fell by 3 to 5% in energy and no other by over 1%. In 30, grains 1.7 times as thick changed the energy by 1.3% on average (at most 6.5%), and the excess volume by 0.03 Å (10% of its mean). Relaxing 13 again, with no symmetry and the program's own tolerances and test for saddles, left 12 within 0.5%, while one grain of the other transformed. On six, VASP's r²SCAN was within 3% of our DFT code's in the work of separation, and in the energy within 4%, or 0.003 J/m² for a twin of 0.02.", "doubts": ["Some of these results are doubtful; see the notes after them."], "geometry": {"relation": "The upper grain is the lower one turned by 180° about the boundary's normal.", "disorientation_deg": 50.5, "lower_grain's_directions": {"x": "[1-10]", "y": "[33-2]"}, "r²SCAN_lattice_constants_A": [4.124, 4.124, 4.124], "in_series": ["symmetric tilt about [1-10], at 50.5° (the tilt angle, which is 0° on (001))", "symmetric tilt about [11-2], at 63.0° (the tilt angle, which is 0° on (1-10))", "the misorientation of the (113) twin, on other planes through [1-10], at 0.0° (the plane's inclination to (113))"]}, "boundary_energy_J_m2": {"r²SCAN": 0.129, "PBEsol": 0.174, "RPBE": 0.109}, "work_of_separation_J_m2": {"r²SCAN": 2.0, "PBEsol": 2.27, "RPBE": 1.22}, "agreement": "The methods agree on the sign of the boundary's energy, and span 50% of r²SCAN's value. The methods agree on the sign of the work of separation, and span 52% of r²SCAN's value.", "r²SCAN_form": {"about": "A bond joins atoms within 3.52 Å. An atom is disturbed if its nearest shells, of twelve or more atoms, lie, as a root mean square, over a tenth of the shortest bond from their places in either grain. A hole's radius is the distance from its middle to the nearest nucleus. Counts are for one boundary.", "excess_volume_A3_per_A2": 0.14, "repeat_in_coincidence_cells": 1, "repeat's_area_A2": 14.1, "the_boundary's_plane_is": "a mirror", "disturbed_atoms_per_nm2": 21.3, "net_bonds_missing_per_nm2": 7.1, "bonds_cut_in_separation_per_nm2": 42.5, "shortest_distances_A": {"bicrystal": {"Au–Au": 2.74}, "bulk": {"Au–Au": 2.92}}, "roomiest_hole's_radius_A": {"bicrystal": 2.22, "bulk": 2.06}}, "r²SCAN_sites": {"about": "The 2 most disturbed of the boundary's unlike sites, and then the bulk's.", "columns": ["element", "height_over_the_boundary_A", "in_each_repeat", "bonds", "shortest_bond_A", "mean_bond_A", "voronoi_volume_A3", "bader_charge_e"], "rows": [["Au", 0.0, 1, 12, 2.92, 2.95, 18.5, 0.0], ["Au", 1.37, 2, 11, 2.74, 2.9, 18.0, -0.01], ["Au", "bulk", null, 12, 2.92, 2.92, 17.5, 0.0]]}, "r²SCAN_other_forms": [{"repeat_in_coincidence_cells": 2, "boundary_energy_J_m2": 0.166, "excess_volume_A3_per_A2": 0.15}], "r²SCAN_structure": {"about": "The relaxed bicrystal, in Cartesian Å. One boundary lies at z = 13.82, and the other at about 0.", "cell": [[2.916, 0.0, 0.0], [1.458, 4.836, 0.0], [0.0, 0.0, 27.644]], "atoms": ["Au 2.19 2.45 0.00", "Au 0.73 0.24 1.37", "Au 3.65 2.87 2.51", "Au 2.19 0.67 3.84", "Au 2.19 3.29 5.03", "Au 0.73 1.10 6.31", "Au 3.65 3.73 7.51", "Au 2.19 1.54 8.80", "Au 2.19 4.16 9.99", "Au 0.73 1.97 11.31", "Au 3.65 4.60 12.45", "Au 2.19 2.39 13.82", "Au 3.65 4.60 15.19", "Au 0.73 1.97 16.34", "Au 2.19 4.16 17.66", "Au 2.19 1.54 18.85", "Au 3.65 3.73 20.13", "Au 0.73 1.10 21.34", "Au 2.19 3.29 22.62", "Au 2.19 0.67 23.81", "Au 3.65 2.87 25.13", "Au 0.73 0.24 26.27"]}, "notes_on_the_results": {"doubts": ["So small an energy is sensitive to the k-points. "]}, "run_times": ["search for the boundary's low forms, on the learned potential NEP89 (in LAMMPS) and the learned potential PET-MAD, 2 runs: 409 to 474 s each on 16 vCPUs (AMD EPYC).", "r²SCAN relaxation of the bulk, in our DFT code (1 atoms): 11 s on 16 vCPUs (AMD EPYC).", "r²SCAN relaxation of one form of the boundary, with single points of it and of the perfect crystal, in our DFT code, 2 runs (22 atoms): 104 to 129 s each on 8 vCPUs (AMD EPYC).", "r²SCAN relaxation of one form of the boundary, with single points of it and of the perfect crystal, in our DFT code, 2 runs (48 atoms): 131 to 150 s each on 16 vCPUs (AMD EPYC).", "search for the boundary's lowest vacancy and self-interstitial, on the search's potentials (110 atoms): 79 s on 16 vCPUs (AMD EPYC).", "r²SCAN relaxation of the boundary's supercell, in our DFT code, 3 runs (108 to 110 atoms): 26 to 69 s each on 16 vCPUs (AMD EPYC).", "search for the weakest cut, on the learned potential PET-MAD (22 atoms): 20 s on 16 vCPUs (AMD EPYC).", "r²SCAN relaxation and single point of the cleaved cell, in our DFT code, in which at least one calculation stopped for want of memory (22 atoms): 391 s on 8 vCPUs (AMD EPYC).", "r²SCAN relaxation and single point of the cleaved cell, in our DFT code (22 atoms): 244 s on 16 vCPUs (AMD EPYC).", "r²SCAN relaxation and single point of the cleaved cell, in our DFT code (22 atoms): 281 s on 8 vCPUs (AMD EPYC).", "r²SCAN single points of the bicrystal and the perfect crystal, in our DFT code (22 atoms): 349 s on 8 vCPUs (AMD EPYC).", "PBEsol relaxation of the bulk, in our DFT code (1 atoms): 11 s on 16 vCPUs (AMD EPYC).", "PBEsol single points of the bicrystal and the perfect crystal, in our DFT code (22 atoms): 101 s on 8 vCPUs (AMD EPYC).", "PBEsol single point of the cleaved cell, in our DFT code, in which at least one calculation stopped for want of memory: 202 s on 8 vCPUs (AMD EPYC).", "PBEsol single point of the cleaved cell, in our DFT code (22 atoms): 116 s on 16 vCPUs (AMD EPYC).", "RPBE relaxation of the bulk, in our DFT code (1 atoms): 11 s on 16 vCPUs (AMD EPYC).", "RPBE single points of the bicrystal and the perfect crystal, in our DFT code (22 atoms): 114 s on 8 vCPUs (AMD EPYC).", "RPBE single point of the cleaved cell, in our DFT code (22 atoms): 198 s on 8 vCPUs (AMD EPYC).", "r²SCAN single points of the bicrystal and the perfect crystal, in our DFT code (48 atoms): 815 s on 16 vCPUs (AMD EPYC)."]}